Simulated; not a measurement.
{"material": "amorphous Y₁O₁.₀₉N₀.₂₇ on monolayer WSe₂", "family": "amorphous insulators on monolayer channels", "design": {"channel": "WSe2", "host": "Y", "guest": null, "share": 0.4, "nitrogen": 0.2}, "what": "one periodic stack of partly crystallised Y₁O₁.₀₉N₀.₂₇ and monolayer WSe₂, with two interfaces", "formula": "W12Y50H8N14O58Se24", "method": "A stack is periodic, with one perfect trigonal prismatic sheet of 12 formula units between the two faces of a film of the insulator. The film was melted and quenched alone by the learned potential PET-MAD, with every mass set to 25 u, and four hydrogens on each face, which extra anions balance (two H₂O in an oxide). Restraints kept it within 21 Å, the anions apart, and each hydrogen on an anion near its face. That potential, with D3's dispersion, laid the sheet on the film and set the stack's height. Then r²SCAN+rVV10 relaxed its atoms for up to about eight steps at Γ, and r²SCAN at one other k-point lined up the sheet and the film's middle by the potentials at their atoms. The insulator's edges are medians over 6 cells of the glass alone, which PET-MAD quenched and r²SCAN relaxed. They are from PBE0 with 1/ε∞ of exact exchange, in one snapshot of PET-MAD's zero-point and 300 K vibrations. The sheet is cut from the 2H crystal, as r²SCAN+rVV10 relaxes that. Its edges are the free sheet's in HSE06, each moved as spin–orbit coupling moves r²SCAN's. The code is our DFT code, but for the crystal, the spin–orbit shifts and the glass's ε∞, which are VASP's.", "check_against_measurements": {"summary": "This method failed its check, against 20 barriers for holes by photoemission on MoS₂ and WS₂ of one or more layers. A change of insulator was 1.31 eV off (root mean square), where 0.5 was allowed and predicting no change gives 1.28. The values were 1.0 eV off, and the worst, one each of TiO₂ and ZnO, 2.5 eV. Three changes of channel on silica were 0.95 eV off, against 0.57. Six conduction edges by internal photoemission were from 0.4 eV too low to 1.4 eV too high. These figures are from before hydrogen was tethered to the anions in the melt. The channel's gap, which the barrier for electrons subtracts, is unchecked, as are the density, the permittivity and the bonds.", "properties": {}}, "caveats": ["The barriers rest on the dipoles of the film's faces, which the potential and the assumed amount of hydrogen set, and the standard errors leave that out. The potential feels no long-range field, and nothing keeps a film unpolarised. So a stack's barriers are for the film's middle, between faces whose own can differ by 2 eV. An insulator that is grown on a sheet may meet it quite differently, and its screening of the sheet's gap isn't included.", "A stack has a gap if r²SCAN gives it over 0.3 eV at its one k-point. The others are averaged in, and the mean is unsound if they are the majority.", "By our own rule, a cell is partly crystallised if its cations' strongest Bragg peak is over half a perfect crystal's. Glassy ones have 0.15 to 0.4 of it, and some lie between.", "The hybrid's gaps of these glasses can miss those of real films by about 2 eV either way. Silica's is 9.9 eV against a measured 8.9 (Afanas'ev and Stesmans, 2000).", "The quick quench leaves defects in some films, such as molecules of water, or silicon with under four anions."], "this_stack": {"electron_barrier_ev": 2.355, "hole_barrier_ev": -0.319, "r2scan_gap_at_one_k_point_ev": 0.433}, "mean_of_all_stacks": {"electron_barrier_ev": 2.386, "hole_barrier_ev": -0.349, "percent_with_a_gap": 56.25}, "partly_crystallised": true, "strongest_bragg_peak_of_the_cations": 0.52, "closest_pair_across_without_hydrogen": {"atoms": "Se–O", "angstrom": 2.85}, "hydrogens_on_no_anion": 0, "oxygens_with_two_or_more_hydrogens": 0, "quench_ps": 14.7, "structure_from_learned_potential": {"lattice_angstrom": [[11.424, 0.0, 0.0], [-5.712, 9.894, 0.0], [0.0, 0.0, 25.345]], "sites_fractional": [["W", 0.1775, 0.6913, 0.0583], ["Se", 0.8433, 0.3538, 0.9927], ["Se", 0.8456, 0.3534, 0.1195], ["W", 0.3446, 0.024, 0.0607], ["Se", 0.0095, 0.689, 0.9932], ["Se", 0.0087, 0.6856, 0.1242], ["W", 0.1781, 0.1884, 0.0599], ["Se", 0.8433, 0.8538, 0.9944], ["Se", 0.8436, 0.8551, 0.1262], ["W", 0.3443, 0.5218, 0.0587], ["Se", 0.0108, 0.1848, 0.9944], ["Se", 0.0097, 0.1887, 0.1239], ["W", 0.5103, 0.8563, 0.0595], ["Se", 0.1806, 0.5248, 0.9919], ["Se", 0.1778, 0.5254, 0.1219], ["W", 0.5103, 0.3548, 0.0595], ["Se", 0.1775, 0.0217, 0.9946], ["Se", 0.1761, 0.021, 0.1261], ["W", 0.6785, 0.6876, 0.0604], ["Se", 0.3435, 0.3542, 0.9935], ["Se", 0.3441, 0.3568, 0.1249], ["W", 0.8418, 0.0198, 0.0596], ["Se", 0.5133, 0.6879, 0.9951], ["Se", 0.5095, 0.6886, 0.125], ["W", 0.6738, 0.185, 0.0579], ["Se", 0.3441, 0.8597, 0.9946], ["Se", 0.3432, 0.8551, 0.1253], ["W", 0.8422, 0.5223, 0.0578], ["Se", 0.5084, 0.1883, 0.9932], ["Se", 0.5129, 0.1897, 0.1257], ["W", 0.0096, 0.8544, 0.06], ["Se", 0.6746, 0.5211, 0.9928], ["Se", 0.6778, 0.5198, 0.1254], ["W", 0.014, 0.3558, 0.057], ["Se", 0.676, 0.0192, 0.9928], ["Se", 0.6761, 0.022, 0.1251], ["O", 0.2719, 0.6593, 0.7143], ["Y", 0.5715, 0.943, 0.3841], ["O", 0.8641, 0.7437, 0.6575], ["O", 0.3356, 0.6521, 0.307], ["Y", 0.7063, 0.1917, 0.2893], ["Y", 0.0127, 0.7905, 0.5047], ["Y", 0.3259, 0.8354, 0.2883], ["Y", 0.7506, 0.3082, 0.5212], ["O", 0.8367, 0.4116, 0.4233], ["Y", 0.9138, 0.9656, 0.839], ["N", 0.5756, 0.2957, 0.308], ["Y", 0.5447, 0.3378, 0.5982], ["N", 0.1053, 0.3934, 0.231], ["O", 0.8873, 0.5277, 0.5351], ["Y", 0.555, 0.6011, 0.3624], ["Y", 0.2803, 0.4177, 0.5739], ["O", 0.5151, 0.8668, 0.467], ["O", 0.7179, 0.5487, 0.8264], ["Y", 0.2519, 0.9965, 0.8482], ["O", 0.5524, 0.9573, 0.2915], ["Y", 0.5957, 0.9646, 0.8513], ["O", 0.1446, 0.3469, 0.7543], ["O", 0.127, 0.4319, 0.4259], ["Y", 0.9131, 0.6129, 0.3876], ["O", 0.4459, 0.5458, 0.4373], ["O", 0.0102, 0.8409, 0.8791], ["O", 0.5783, 0.6361, 0.735], ["N", 0.4625, 0.0496, 0.8178], ["Y", 0.6092, 0.307, 0.4002], ["O", 0.7826, 0.7298, 0.5046], ["O", 0.7022, 0.8402, 0.8731], ["N", 0.3606, 0.4065, 0.3327], ["O", 0.8301, 0.8279, 0.7701], ["O", 0.4117, 0.7844, 0.8968], ["Y", 0.7284, 0.567, 0.7302], ["Y", 0.3884, 0.9115, 0.747], ["O", 0.0417, 0.5376, 0.6448], ["O", 0.063, 0.2606, 0.5931], ["O", 0.2819, 0.3987, 0.6589], ["Y", 0.0328, 0.8745, 0.7289], ["Y", 0.8704, 0.9056, 0.6143], ["Y", 0.2521, 0.3342, 0.4104], ["O", 0.7097, 0.4516, 0.6555], ["Y", 0.5994, 0.6584, 0.8266], ["O", 0.9172, 0.2801, 0.4957], ["N", 0.6859, 0.8366, 0.3622], ["O", 0.681, 0.5321, 0.3996], ["O", 0.5723, 0.023, 0.6972], ["O", 0.0947, 0.6367, 0.3456], ["Y", 0.3477, 0.499, 0.2626], ["O", 0.8597, 0.0373, 0.4465], ["O", 0.4168, 0.8767, 0.5897], ["O", 0.1992, 0.7914, 0.8132], ["O", 0.7845, 0.9941, 0.6634], ["N", 0.125, 0.0393, 0.7937], ["N", 0.033, 0.1979, 0.8632], ["O", 0.2131, 0.2708, 0.4977], ["Y", 0.0485, 0.5238, 0.7296], ["O", 0.9241, 0.3191, 0.3165], ["Y", 0.992, 0.1444, 0.5221], ["Y", 0.0637, 0.5067, 0.5028], ["O", 0.2465, 0.5946, 0.5538], ["O", 0.8074, 0.0887, 0.2506], ["N", 0.1397, 0.6948, 0.4575], ["O", 0.0604, 0.0309, 0.6635], ["Y", 0.6827, 0.4903, 0.2632], ["Y", 0.2384, 0.7171, 0.6319], ["O", 0.7679, 0.9785, 0.5555], ["N", 0.3437, 0.1712, 0.4039], ["O", 0.7847, 0.0501, 0.7973], ["Y", 0.9132, 0.953, 0.3784], ["N", 0.491, 0.8064, 0.7888], ["Y", 0.9127, 0.2685, 0.4042], ["Y", 0.0303, 0.8319, 0.2648], ["Y", 0.6984, 0.8733, 0.2741], ["O", 0.7996, 0.3868, 0.234], ["Y", 0.9044, 0.5954, 0.6184], ["Y", 0.3433, 0.1761, 0.4964], ["N", 0.5697, 0.3187, 0.4948], ["N", 0.8784, 0.6313, 0.2969], ["O", 0.2232, 0.8868, 0.6824], ["O", 0.6167, 0.3348, 0.7492], ["Y", 0.0641, 0.2314, 0.6772], ["Y", 0.6011, 0.5301, 0.4875], ["Y", 0.287, 0.6605, 0.8319], ["O", 0.3716, 0.2274, 0.859], ["Y", 0.9248, 0.2699, 0.8095], ["Y", 0.3582, 0.5291, 0.7277], ["Y", 0.1935, 0.9887, 0.6121], ["Y", 0.2248, 0.2671, 0.8199], ["Y", 0.6271, 0.0125, 0.6119], ["O", 0.2267, 0.23, 0.2464], ["Y", 0.6866, 0.8928, 0.7364], ["Y", 0.0097, 0.1889, 0.2813], ["O", 0.0303, 0.9695, 0.5506], ["O", 0.2198, 0.9611, 0.3102], ["Y", 0.3318, 0.8174, 0.5112], ["Y", 0.0136, 0.5312, 0.2736], ["Y", 0.7008, 0.8642, 0.4858], ["O", 0.5806, 0.6234, 0.2673], ["O", 0.3415, 0.1834, 0.5861], ["O", 0.9273, 0.9494, 0.2889], ["O", 0.0001, 0.8365, 0.4135], ["O", 0.256, 0.9596, 0.4922], ["O", 0.8978, 0.3022, 0.7222], ["N", 0.9476, 0.6418, 0.7463], ["O", 0.7437, 0.2417, 0.863], ["Y", 0.9547, 0.6393, 0.8306], ["Y", 0.699, 0.2533, 0.6929], ["Y", 0.5676, 0.2741, 0.8293], ["O", 0.0417, 0.5022, 0.8221], ["O", 0.3572, 0.8612, 0.3754], ["O", 0.1441, 0.7346, 0.2385], ["Y", 0.2262, 0.936, 0.4021], ["O", 0.3699, 0.5128, 0.8194], ["Y", 0.2429, 0.6335, 0.3925], ["N", 0.6654, 0.2195, 0.6], ["O", 0.1103, 0.7739, 0.5795], ["O", 0.0472, 0.1772, 0.3666], ["O", 0.4986, 0.4877, 0.5635], ["Y", 0.3524, 0.2043, 0.3142], ["O", 0.6862, 0.1584, 0.3797], ["H", 0.0142, 0.3634, 0.2128], ["H", 0.1535, 0.3822, 0.199], ["H", 0.8032, 0.367, 0.197], ["H", 0.2203, 0.1934, 0.2115], ["H", 0.7766, 0.2753, 0.8981], ["H", 0.4469, 0.748, 0.9227], ["H", 0.9828, 0.8175, 0.9154], ["H", 0.0346, 0.2317, 0.9006]]}, "structure_after_r2scan": {"lattice_angstrom": [[11.424, 0.0, 0.0], [-5.712, 9.894, 0.0], [0.0, 0.0, 25.345]], "sites_fractional": [["W", 0.2416, 0.745, 0.0558], ["Se", 0.9092, 0.4108, 0.9892], ["Se", 0.909, 0.4111, 0.119], ["W", 0.4072, 0.0778, 0.056], ["Se", 0.0758, 0.7438, 0.9896], ["Se", 0.0733, 0.7435, 0.1213], ["W", 0.2421, 0.2429, 0.0554], ["Se", 0.9058, 0.9101, 0.9899], ["Se", 0.9079, 0.9113, 0.122], ["W", 0.4083, 0.5777, 0.0564], ["Se", 0.0758, 0.2439, 0.9904], ["Se", 0.0736, 0.2404, 0.1204], ["W", 0.5738, 0.9113, 0.0558], ["Se", 0.2421, 0.5778, 0.99], ["Se", 0.2427, 0.5795, 0.1216], ["W", 0.5744, 0.4114, 0.0557], ["Se", 0.2405, 0.0759, 0.9891], ["Se", 0.24, 0.0758, 0.1219], ["W", 0.7412, 0.7436, 0.0565], ["Se", 0.4079, 0.4115, 0.9895], ["Se", 0.4072, 0.41, 0.1222], ["W", 0.9055, 0.0761, 0.0553], ["Se", 0.5756, 0.7437, 0.9912], ["Se", 0.575, 0.7457, 0.1225], ["W", 0.7397, 0.2428, 0.0546], ["Se", 0.4073, 0.9127, 0.99], ["Se", 0.4073, 0.9112, 0.1223], ["W", 0.9072, 0.5781, 0.0549], ["Se", 0.5727, 0.2442, 0.9892], ["Se", 0.5748, 0.2443, 0.1213], ["W", 0.0738, 0.9101, 0.0555], ["Se", 0.7402, 0.5781, 0.9893], ["Se", 0.7415, 0.5766, 0.1223], ["W", 0.0766, 0.4107, 0.0556], ["Se", 0.7393, 0.0758, 0.9885], ["Se", 0.7405, 0.0783, 0.1215], ["O", 0.2572, 0.6451, 0.7183], ["Y", 0.5562, 0.9256, 0.3857], ["O", 0.8496, 0.7314, 0.6585], ["O", 0.2588, 0.6124, 0.2983], ["Y", 0.6915, 0.1778, 0.2912], ["Y", 0.9972, 0.7744, 0.5061], ["Y", 0.307, 0.8245, 0.2871], ["Y", 0.7364, 0.2948, 0.5232], ["O", 0.8181, 0.3929, 0.4265], ["Y", 0.8948, 0.9474, 0.8395], ["N", 0.5563, 0.28, 0.3089], ["Y", 0.5274, 0.3212, 0.5981], ["N", 0.0744, 0.3848, 0.2281], ["O", 0.8721, 0.5153, 0.537], ["Y", 0.5418, 0.5791, 0.3633], ["Y", 0.2595, 0.397, 0.5758], ["O", 0.4973, 0.8531, 0.4683], ["O", 0.7003, 0.5312, 0.8254], ["Y", 0.2356, 0.9817, 0.8485], ["O", 0.5354, 0.9353, 0.2912], ["Y", 0.5798, 0.9523, 0.8511], ["O", 0.1223, 0.3263, 0.7569], ["O", 0.1082, 0.4211, 0.4258], ["Y", 0.8853, 0.5934, 0.3922], ["O", 0.4326, 0.5287, 0.4385], ["O", 0.9895, 0.8212, 0.8785], ["O", 0.559, 0.6187, 0.7335], ["N", 0.4475, 0.0351, 0.8188], ["Y", 0.5897, 0.2871, 0.4028], ["O", 0.7687, 0.7146, 0.5004], ["O", 0.6844, 0.8217, 0.8763], ["N", 0.3379, 0.3961, 0.3348], ["O", 0.8076, 0.8093, 0.7715], ["O", 0.4049, 0.761, 0.9003], ["Y", 0.7104, 0.5504, 0.7291], ["Y", 0.3716, 0.8945, 0.7481], ["O", 0.0293, 0.5218, 0.6457], ["O", 0.0407, 0.2354, 0.5948], ["O", 0.256, 0.3842, 0.6602], ["Y", 0.0165, 0.8591, 0.7294], ["Y", 0.8605, 0.8978, 0.6173], ["Y", 0.2367, 0.3264, 0.4136], ["O", 0.6967, 0.4367, 0.6549], ["Y", 0.5864, 0.6455, 0.8242], ["O", 0.9032, 0.2662, 0.4976], ["N", 0.6657, 0.8152, 0.3631], ["O", 0.6602, 0.5092, 0.4043], ["O", 0.5578, 0.0035, 0.6983], ["O", 0.0785, 0.6691, 0.3441], ["Y", 0.3211, 0.4775, 0.2636], ["O", 0.8303, 0.0202, 0.4484], ["O", 0.4055, 0.855, 0.591], ["O", 0.185, 0.7769, 0.8153], ["O", 0.7883, 0.0005, 0.6668], ["N", 0.1069, 0.0223, 0.7954], ["N", 0.0145, 0.1779, 0.8659], ["O", 0.1915, 0.2541, 0.4989], ["Y", 0.0334, 0.5072, 0.7303], ["O", 0.9124, 0.3122, 0.3194], ["Y", 0.972, 0.1259, 0.5236], ["Y", 0.0481, 0.4924, 0.503], ["O", 0.2294, 0.5776, 0.5536], ["O", 0.7966, 0.0767, 0.2543], ["N", 0.119, 0.6802, 0.4568], ["O", 0.0486, 0.0166, 0.6656], ["Y", 0.6608, 0.4682, 0.2613], ["Y", 0.2255, 0.7017, 0.634], ["O", 0.7495, 0.9574, 0.5583], ["N", 0.3294, 0.1595, 0.4058], ["O", 0.7676, 0.0338, 0.799], ["Y", 0.8936, 0.9405, 0.3825], ["N", 0.4795, 0.7937, 0.7905], ["Y", 0.8934, 0.2506, 0.4071], ["Y", 0.0109, 0.8047, 0.2852], ["Y", 0.684, 0.856, 0.2766], ["O", 0.7822, 0.3689, 0.2318], ["Y", 0.893, 0.5827, 0.6204], ["Y", 0.3228, 0.1586, 0.4974], ["N", 0.5512, 0.3002, 0.4979], ["N", 0.8402, 0.5972, 0.3025], ["O", 0.2072, 0.8694, 0.6836], ["O", 0.5942, 0.3177, 0.7476], ["Y", 0.0353, 0.2098, 0.6791], ["Y", 0.584, 0.5128, 0.4894], ["Y", 0.2737, 0.6464, 0.8324], ["O", 0.355, 0.2124, 0.8599], ["Y", 0.9114, 0.2556, 0.8097], ["Y", 0.3392, 0.5092, 0.7286], ["Y", 0.1787, 0.9735, 0.6135], ["Y", 0.2064, 0.2507, 0.8219], ["Y", 0.6129, 0.9972, 0.6136], ["O", 0.2125, 0.2259, 0.2474], ["Y", 0.6705, 0.883, 0.7362], ["Y", 0.9977, 0.1791, 0.285], ["O", 0.0152, 0.9529, 0.5522], ["O", 0.2188, 0.957, 0.3129], ["Y", 0.3147, 0.7989, 0.5134], ["Y", 0.0031, 0.5199, 0.2757], ["Y", 0.6776, 0.8437, 0.4886], ["O", 0.5541, 0.607, 0.2666], ["O", 0.3228, 0.1701, 0.5874], ["O", 0.9144, 0.9355, 0.2934], ["O", 0.9855, 0.8254, 0.4113], ["O", 0.2404, 0.9428, 0.4932], ["O", 0.879, 0.2861, 0.7239], ["N", 0.9309, 0.6241, 0.7455], ["O", 0.7313, 0.2353, 0.8618], ["Y", 0.9376, 0.622, 0.8295], ["Y", 0.6818, 0.238, 0.6932], ["Y", 0.5512, 0.2615, 0.8283], ["O", 0.0258, 0.4871, 0.8232], ["O", 0.3436, 0.8397, 0.3743], ["O", 0.1156, 0.7279, 0.2375], ["Y", 0.211, 0.9149, 0.4033], ["O", 0.3555, 0.4989, 0.8197], ["Y", 0.2092, 0.6187, 0.3886], ["N", 0.6472, 0.2008, 0.6009], ["O", 0.0997, 0.7591, 0.5802], ["O", 0.0275, 0.1633, 0.3699], ["O", 0.4781, 0.4703, 0.5646], ["Y", 0.3345, 0.1905, 0.3173], ["O", 0.6698, 0.1418, 0.3793], ["H", 0.9808, 0.3171, 0.2129], ["H", 0.1282, 0.4189, 0.194], ["H", 0.7952, 0.3474, 0.1964], ["H", 0.2033, 0.1862, 0.2129], ["H", 0.7678, 0.2785, 0.8953], ["H", 0.4724, 0.7359, 0.9081], ["H", 0.9528, 0.7928, 0.9135], ["H", 0.9913, 0.2036, 0.9013]]}, "definitions": "The barrier for holes is the channel's valence edge less the insulator's, and that for electrons is the insulator's conduction edge less the channel's. By our own rule, the glass's valence edge passes over one filled level for every 20 anions, which in oxides usually puts it 0.2 to 0.7 eV under the highest, and with nitrogen can put it further. Its conduction edge passes over up to as many empty levels that are spread over fewer than ten atoms.", "run_times": ["r²SCAN and HSE06 on the channel in our DFT code, 2 runs (3 to 12 atoms): 24 to 45 s each on 16 vCPUs (AMD EPYC, Intel Xeon).", "melt, quench and vibrations of the glass with PET-MAD, 6 runs (97 atoms): 2,168 to 2,797 s each on 4 vCPUs (AMD EPYC).", "r²SCAN relaxation of the glass in our DFT code, 6 runs (97 atoms): 116 to 589 s each on 16 vCPUs (AMD EPYC, Intel Xeon).", "levels of the glass in our DFT code, once with HSE06 and twice with dielectric-dependent PBE0, 6 runs (97 atoms): 223 to 347 s each on 16 vCPUs (AMD EPYC).", "melt and quench of the film with PET-MAD, 16 runs (130 atoms): 1,766 to 2,475 s each on 4 vCPUs (AMD EPYC).", "relaxation of the sheet on the film with PET-MAD and D3, 16 runs (166 atoms): 445 to 884 s each on 4 vCPUs (AMD EPYC).", "r²SCAN+rVV10 relaxation of the stack in our DFT code, 16 runs (166 atoms): 114 to 439 s each on 16 vCPUs (AMD EPYC, Intel Xeon)."]}